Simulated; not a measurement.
{"formula": "BaTiO3", "space_group": "R3m", "property": "point defect", "of": {"defect": "Ni on Ba's site"}, "method": {"name": "r²SCAN supercell at one k-point, searched from several starting structures in PBEsol, relaxed in VASP, given its energies by single points in our DFT code, corrected for its size, and set against HSE06's band edges, with VASP's changes of energy in a larger supercell of 130 atoms", "program": "VASP 6.6.1 for the supercells' structures, with our DFT code for their energies, our DFT code for the band edges and the permittivity, and pydefect 0.10.1 for the correction", "known_error": "Twenty-nine levels of Ti to Cu, nearly all in tetrahedral semiconductors, were 0.2 eV from measured ones on average, but both in gaps of over 3.5 eV were 0.8 too high; formation energies were 0.5 eV off for Schottky and Frenkel pairs, nearly all in halides, and a like calculation of neutral oxygen vacancies was 0.8 eV off; those tests had no larger supercell. This method failed a later check on 3d metals on a host atom's site, though it would have passed without the cases in Ge. It missed 8 of 35 measured levels, and we allowed at most a fifth. With each missed one put at a band edge, it was off by 19% of the gap on average, and a guess of mid-gap by 23%. That leaves out 10 more, which it hadn't been run for. Of the 19 in hosts other than Ge it missed 1, and was off by 10%, against that guess's 24%. All those tests but the oxygen vacancies' had VASP's energies for the supercells, and not our DFT code's. The cells weren't relaxed again in our DFT code, which would usually change the energies only slightly. A capture's relaxation and emission peak are more sensitive to that."}, "notes": ["Charges from +2 to −2 were calculated, in a supercell of 60 atoms whose images lie 9.8 Å apart. There, at one mean-value k-point, away from Γ, VASP relaxed 43 defect structures with PBEsol, and then, with r²SCAN, the best at each charge that the defect held. A relaxation stops, often at its first step in the second functional, once it is predicted to gain under 4 meV more in the first or 8 meV in the second, and that gain is counted. One that runs out of steps may have up to 50 meV left. The size correction (after Kumagai and Oba) uses a static permittivity of 24 to 46 by axis.", "An electron that might trap itself beside it wasn't sought. Only the nearest neighbours are listed, so longer bonds may be left out. In such a compound of Ti, HSE06's gap may be too wide as well as too narrow, and the levels' depths err with it. The edges' error also passes into the formation energies of charged states, and of those with a shallow or localised carrier.", "The remaining notes are on the crystal's structure and ground state.", "The gap in r²SCAN is typically 20 to 30% too narrow, by our tests."], "caution": "Some of these results are doubtful; see the notes after them.", "values": {"host_band_gap_eV": 3.96, "stable_charges": [2, 1, 0, -1], "transition_levels": [{"charges": "+2/+1", "above_valence_band_eV": 0.85, "below_conduction_band_eV": 3.11}, {"charges": "+1/0", "above_valence_band_eV": 2.01, "below_conduction_band_eV": 1.95}, {"charges": "0/-1", "above_valence_band_eV": 3.09, "below_conduction_band_eV": 0.87}], "formation_energy_with_fermi_level_at_valence_band_top_eV": {"+2": -0.82, "+1": 0.02, "0": 2.03, "-1": 5.12, "-2": 9.4}, "formation_energy_with_fermi_level_in_mid_gap_eV": 2.0, "growth_for_these_energies": {"favours_the_defect": "most", "chemical_potentials_from_elements_at_0_K_eV": {"Ni": -1.24, "Ba": -5.82}, "in_equilibrium_with": ["solid NiO from the Materials Project", "solid Ba₄Ti₁₃O₃₀ from the Materials Project"]}, "unpaired_electrons": {"+2": 2, "+1": 1, "0": null, "-1": 1}, "capture_of_a_carrier": {"charge_before": 0, "captures": "hole", "zero_phonon_line_eV": 2.01, "relaxation_energy_eV": null, "mean_phonon_energy_meV": null, "huang_rhys_factor": null, "classical_barrier_to_nonradiative_capture_eV": null, "emission_peak_if_radiative_eV": null, "emission_width_at_300_K_eV": null}}, "structure": {"cell": {"a": 5.68, "c": 6.994}, "sites": [["Ba", "3a", 0, 0, 0], ["Ti", "3a", 0, 0, 0.4865], ["O", "9b", 0.1635, 0.8365, 0.3496]], "relaxed_in": "r²SCAN", "starting_structure": "a measured one from the Crystallography Open Database"}, "ground_state": {"method": "r²SCAN", "program": "our DFT code", "energy_above_hull_meV_per_atom": 0, "magnetic_order": "none"}, "notes_on_the_results": {"notes": ["Aligned by the mean electrostatic potential, HSE06's valence-band top lies 0.71 eV below r²SCAN's, and its conduction-band bottom 0.42 eV above r²SCAN's, whose gap is 2.82 eV with the supercell's settings. Unless it is said below, a deep level stays put while those edges move, so its depth changes by that edge's shift.", "The formation energies and levels are from single points in our DFT code with r²SCAN, at the same k-point, on the structures that VASP relaxed: the perfect cell's and the defect's at charges of +2, +1, 0, −1 and −2. The elements' energies are our DFT code's too, as the chemical potentials are. The structures, the spins, the orbitals that decide which states count, the changes in the larger supercell and the relaxation that follows a capture are VASP's. So are r²SCAN's own gap and band edges above, and the energy by which the perfect crystal traps a carrier, which therefore compares only roughly with the energies here.", "With r²SCAN, VASP also relaxed the states that are stable or nearly so in a larger supercell, of 130 atoms whose images lie 12.7 Å apart, and corrected them likewise. That changed their energies by −0.05 eV at +2, −0.03 eV at +1, +0.02 eV at 0, +0.01 eV at −1 and +0.12 eV at −2. The results include those changes, while the structures, the relaxation that follows a capture and any other state's energy are the first cell's. Counting from the valence-band top, the first cell alone gave (+2/+1) at 0.83 eV; (+1/0) at 1.95 eV; (0/−1) at 3.11 eV.", "At a charge of 0, with two unpaired electrons and 81% of the atoms' spin on one Ni, it has 4 O at 1.95 to 2.09 Å, where Ba had 12 O at 2.78 to 2.93 Å (of which 8 O are now 3.16 to 3.87 Å away), and lies 1.2 Å off the site. At a charge of −1, with one unpaired electron and 79% of the atoms' spin on one Ni, it has 4 O at 2.03 to 2.08 Å, where Ba had 12 O at 2.78 to 2.93 Å (of which 8 O are now 3.20 to 4.05 Å away), and lies 1.4 Å off the site. At a charge of +1, with one unpaired electron and 74% of the atoms' spin on one Ni, it has 4 O at 1.81 to 1.89 Å, where Ba had 12 O at 2.78 to 2.93 Å (of which 8 O are now 3.29 to 4.06 Å away), and lies 1.4 Å off the site. At a charge of +2, with two unpaired electrons and 47% of the atoms' spin on one Ni, it has 4 O at 1.81 Å, where Ba had 12 O at 2.78 to 2.93 Å (of which 8 O are now 3.29 to 4.08 Å away), and lies 1.4 Å off the site.", "At a charge of −2 it or the atoms near it can rearrange, but the best such structure that was found misses being stable by 0.32 eV where it comes nearest: it has 5 O at 1.85 to 2.98 Å, where Ba had 12 O at 2.78 to 2.93 Å (of which 7 O are now 2.99 to 4.39 Å away), and lies 1.6 Å off the site.", "At a charge of 0 the defect can capture a hole from the valence-band top, which frees 2.01 eV. The energy that the atoms then give to phonons is uncertain, since before they move the captured carrier may lie partly in a band, so it isn't given, and nor is what follows from it. Any error in HSE06's gap passes into these energies. Transitions within Ni's own d or f shells weren't calculated. The hole is taken from its band's edge, though by this method it first traps itself in this crystal, by 0.29 eV, which would lower the zero-phonon line by as much.", "Where Ni has a partly filled d or f shell, its levels are less sure, since r²SCAN misplaces such a shell. The spin isn't settled, since in the first supercell, with no unpaired electrons the charge of 0 lies only about 0.01 eV higher than with two.", "O₂ is taken as no richer than at 1000 K and 1 bar, and all else is at 0 K. With the Fermi level less than 0.41 eV above the valence-band top its energy is below zero, so it would form until it had pushed the Fermi level back.", "The functionals r²SCAN, HSE06 and DD-RSH-CAM agree that this defect can turn positive (a donor level) or negative (an acceptor level), and that it is stable at a charge of +2, +1, 0 and −1. A level counts here however deep it is, and needn't dope the crystal. Of the levels that can be compared, (+1/0) differs most: r²SCAN, HSE06 and DD-RSH-CAM put it 51%, 36% and 22% of the way up their gaps, and differ by 29% of the gap. These results aren't independent: each hybrid starts from r²SCAN's structures and spins and tries no other charge, and r²SCAN takes HSE06's band edges. The programs differ too, since r²SCAN's energies are our DFT code's and a hybrid's are VASP's, which can account for part of any disagreement. In r²SCAN, the two programs put this defect's levels up to 0.15 eV apart, or 3.7% of the gap."]}, "run_times": {"this_property": ["Our DFT code, r²SCAN single point, 8 runs: from 6 s (5 atoms, 128 k-points) to 66 s (60 atoms, 1 k-point, spin-polarised, charged cell) on 4 vCPUs, summing to 4.7 min.", "Our DFT code, HSE06 single point with band energies (5 atoms, 128 k-points, bands at 2 k-points): 14 s on 16 vCPUs (AMD EPYC).", "Our DFT code, r²SCAN single point with band energies (5 atoms, 250 k-points, bands at 4 k-points): 6 s on 4 vCPUs (AMD EPYC).", "Our DFT code, r²SCAN DFPT Γ-point phonons, permittivity and Born charges with their ground state (5 atoms, 128 k-points, further k-points of its own for the field's response): 19 s on 4 vCPUs (AMD EPYC).", "pydefect, finite-size charge corrections, 49 runs: 1 to 4 s each on 4 vCPUs (AMD EPYC), summing to 1.8 min.", "Its runs, timed or not, include those on the perfect crystal, and any on an element, but not those behind its hull of competing phases."]}}